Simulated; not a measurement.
{"formula": "K2Sn2Se5", "space_group": "C2/c", "property": "orbital make-up of the electronic states", "method": {"name": "r²SCAN+rVV10, with Löwdin's projections of the states", "program": "our DFT code", "known_error": "In our tests on 61 crystals, our DFT code and VASP agreed within 0.05 eV on a centre and 1 point on a share nine times in ten, but another choice of orbitals often changes a share by 10 to 60% of itself, and typically moves a centre by 0.1 eV, or by 0.3 for an early metal's d and 0.7 for a metal's p."}, "notes": ["Our DFT code projects the states on free atoms' orbitals, made orthogonal by Löwdin's method, and our own script averages over energy, so counts and shares are approximate.", "A shell's centre is the mean energy of the middle 80% of its filled states, over all its element's atoms, and its marks are the means around their 10% and 90% points. Its count includes its share of the bonds, so a formally empty shell has one too.", "Energies are from the valence-band top, and states are counted down to −17 eV. A shell may have gaps between its marks, so its centre is a mean and needn't be a level. Weight in a distant band can pull a mark far out, and the centre too.", "The shares of the highest filled and the lowest empty state are means over any states that are degenerate with them. Those within 0.3 eV can differ, since a flatter band nearby can outweigh that state.", "The rest of the states lies in shells that aren't named, such as most elements' outer s, or in no orbital, as between the atoms. Most metals' empty p shells aren't projected on, so their neighbours' counts and shares take in part of that weight.", "These states are calculated without spin–orbit coupling, which would split Se 4p and Sn 5p.", "The remaining notes are on the crystal's structure and ground state.", "The gap in r²SCAN+rVV10 is typically 20 to 30% too narrow, by our tests."], "structure": {"cell": {"a": 11.564, "b": 8.068, "c": 12.033, "beta": 108.19}, "sites": [["K", "8f", 0.2331, 0.1656, 0.3193], ["Sn", "8f", 0.0946, 0.3453, 0.941], ["Se", "4e", 0, 0.8282, 0.25], ["Se", "8f", 0.0205, 0.3622, 0.1219], ["Se", "8f", 0.1948, 0.042, 0.0394]], "relaxed_in": "r²SCAN+rVV10", "starting_structure": "a calculated one from the Materials Project"}, "values": {"filled_shells": {"K 3p": {"electrons_per_atom": 6.0, "centre_eV": -13.2, "lower_mark_eV": -13.4, "upper_mark_eV": -12.9}, "Sn 5s": {"electrons_per_atom": 1.3, "centre_eV": -7.48, "lower_mark_eV": -13.1, "upper_mark_eV": -5.4}, "Sn 5p": {"electrons_per_atom": 2.1, "centre_eV": null, "lower_mark_eV": null, "upper_mark_eV": -1.7}, "Se 4p": {"electrons_per_atom": 4.7, "centre_eV": -1.74, "lower_mark_eV": -4.6, "upper_mark_eV": -0.4}}, "shares_within_0.3_eV_of_the_valence_band_top_percent": {"Se 4p": 95, "Sn 5p": 1, "Sn 5s": 1, "the rest": 3}, "shares_within_0.3_eV_of_the_conduction_band_bottom_percent": {"Se 4p": 54, "Sn 5s": 30, "Sn 5p": 7, "the rest": 9}, "shares_of_the_highest_filled_state_percent": {"Se 4p": 96, "Sn 5s": 1, "Sn 5p": 1, "the rest": 3}, "shares_of_the_lowest_empty_state_percent": {"Se 4p": 50, "Sn 5s": 30, "Sn 5p": 11, "the rest": 9}}, "ground_state": {"method": "r²SCAN+rVV10", "program": "our DFT code", "energy_above_hull_meV_per_atom": 0, "magnetic_order": "none"}, "notes_on_the_results": {"notes": ["Part of Sn 5p lies far down, among the s bands, which pull its lower mark down to −12.4 eV, and can pull its centre too, which comes out at −4.82 eV, so neither is given as a value.", "The highest energy at which K 3p holds most of the states is −12.89 eV, with no empty range between that and the next filled states."]}, "run_times": {"this_property": ["Our DFT code, r²SCAN+rVV10 single point with density of states (18 atoms, 48 k-points, 405-point k-mesh for the density of states): 78 s on 16 vCPUs (AMD EPYC)."]}}